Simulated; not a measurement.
{"material": "Im-3m Fe(110) on R-3m PdCoO₂(01-12)", "family": "joints between two conductors", "design": {"substrate": "PdCoO2", "film": "Fe", "fit": 1}, "method": "One abrupt interface between two stoichiometric slabs in vacuum, at 0 K, with the film strained to the substrate. Indices are on the axes of each space group's standard setting. Each crystal was relaxed beforehand in r²SCAN+rVV10 in VASP. The learned potential PET-MAD ranked its faces and endings, and with D3 chose the arrangement, and but for magnetic metals and some other magnets set the film's thinning and inner displacements and each slab's far face, which DFT holds as they are. r²SCAN+rVV10 in our DFT code (PAW, 480 eV, dipole correction) relaxed up to 6 Å on each side of the interface, and the same atoms of each slab alone, for up to three pairs of endings. The values are those of the pair with the highest work of separation less the cost of its two cuts, which is the potential's less what the bare slabs gain in DFT.", "check_against_measurements": {"summary": "The works were compared with published values for 30 pairs. The 6 pairs of solid elements, whose values rest on estimated surface energies, were 0.27 J/m² off (root mean square), but the 24 of a metal on a carbide, nitride or boride, mostly measured as liquid drops and then raised by 28% (the median by which the solid metals' calculated surface energies exceed their liquids' measured surface tensions), were 1.3 J/m² too high on average, and their differences hardly beat predicting none (1.15 against 1.26 J/m²). The work functions of 41 faces, nearly all of elements, were 0.31 eV off, and 0.11 eV too low on average. Works between other compounds, and the distance, are unchecked. About a fifth of the library was added after this comparison: most of its magnets, ordered alloys and semimetals, every crystal of over 24 atoms, and those with Pr, Nd or a noble gas.", "properties": {"work of separation": {"bar": "missed, with an error in a change of 1.18 J/m², against a bar of 0.45 and 1.44 for predicting no change", "least_change_taken_as_resolved": "1.45 J/m²"}, "contact potential": {"bar": "missed, with an error in a change of 0.41 eV, against a bar of 0.30 and 0.82 for predicting no change", "least_change_taken_as_resolved": "0.45 eV"}}}, "warnings": ["Nothing tests how far the two crystals would react in time, or whether this interface could be grown. Other faces, endings or oxygen contents can give very different values."], "substrate": {"formula": "PdCoO2", "space_group": "R-3m", "lattice_lengths_A": [2.817, 2.817, 17.74], "face": "(01-12)", "cells_in_the_ending": 1, "outer_planes_before_relaxing": "O, PdCo at 0.5 Å, O at 1.1 Å, O at 2.4 Å", "on_the_relaxed_bare_face": "each element's outermost atom lies at a depth of 0.0 Å for O, 0.5 Å for Co and 0.6 Å for Pd", "bare_work_function_eV": 5.07}, "film": {"formula": "Fe", "space_group": "Im-3m", "lattice_lengths_A": [2.855, 2.855, 2.855], "face": "(110)", "cells_in_the_ending": 1, "outer_planes_before_relaxing": "Fe, Fe at 2.0 Å", "note": "The lattice lengths are the unstrained crystal's, and the bare levels the strained film's.", "bare_work_function_eV": 5.01}, "fit": "6 cells of Fe(110) on 2 of PdCoO₂(01-12), with [001] along [2-1-10], in 34.6 Å² and 76 atoms; the film is strained by +1.3% and −1.3% in the plane and +0.0% along its normal", "values": {"work_of_separation_J_per_m2": 3.39, "shortest_distance_across_A": 2.02, "contact_potential_eV": -0.07}, "standard_errors": {}, "definitions": {"work_of_separation_J_per_m2": "The energy to part the interface into two relaxed slabs, with the film still strained.", "shortest_distance_across_A": "The shortest distance between an atom of the substrate and one of the film.", "contact_potential_eV": "The film's work function less the substrate's, on the bare faces that join."}, "search": ["the learned potential PET-MAD, with D3's dispersion, relaxed 32 placings, and has a work of separation of 4.21 J/m² for this one", "PdCoO₂ ends, before relaxing and in one cell of its face, in O, PdCo at 0.5 Å, O at 1.1 Å, O at 2.4 Å", "the potential has no spin, and was given Cr in place of Fe", "in the search, ferromagnetic Fe kept its bulk's structure throughout"], "other_endings": [], "bonding": "shortest distance across 2.02 Å (Fe–O, the film's atom first); contacts within 1.17 times their covalent radii and 0.7 Å of both atoms' shortest: Fe–O 11.6 per nm² at 2.02–2.12 Å, Fe–Co 11.6 per nm² at 2.46–2.86 Å, Fe–Pd 11.6 per nm² at 2.58–2.63 Å", "structure": {"cell_A": [[2.817, 0.0, 0.0], [0.0, 12.266, 0.0], [0.0, 0.0, 35.84]], "symbols": "O Co Pd O O Co Pd O O Co Pd O O Co Pd O O Co Pd O O Co Pd O O Co Pd O O Co Pd O O Co Pd O O Co Pd O Fe Fe Fe Fe Fe Fe Fe Fe Fe Fe Fe Fe Fe Fe Fe Fe Fe Fe Fe Fe Fe Fe Fe Fe Fe Fe Fe Fe Fe Fe Fe Fe Fe Fe Fe Fe", "substrate_atoms": 40, "positions_from_the_learned_potential_A": [[1.41, 2.37, 6.77], [0.0, 3.41, 7.31], [1.41, 0.48, 7.34], [1.41, 4.63, 7.75], [0.0, 3.05, 9.11], [1.41, 4.19, 9.61], [0.0, 1.12, 9.64], [0.0, 5.32, 10.15], [1.41, 3.7, 11.45], [0.0, 4.84, 11.98], [1.41, 1.77, 11.98], [1.41, 5.98, 12.51], [0.01, 4.36, 13.8], [1.43, 5.5, 14.34], [2.81, 2.42, 14.31], [2.79, 0.51, 14.88], [1.46, 4.97, 16.16], [2.75, 12.16, 16.77], [1.36, 3.03, 16.66], [1.4, 1.06, 17.4], [1.41, 8.5, 6.77], [0.0, 9.54, 7.31], [1.41, 6.62, 7.34], [1.41, 10.77, 7.75], [0.0, 9.18, 9.11], [1.41, 10.32, 9.61], [0.0, 7.25, 9.64], [0.0, 11.46, 10.15], [1.41, 9.83, 11.45], [0.0, 10.97, 11.98], [1.41, 7.91, 11.98], [1.41, 12.12, 12.51], [2.8, 10.49, 13.8], [1.39, 11.63, 14.34], [0.01, 8.55, 14.31], [0.02, 6.64, 14.88], [1.36, 11.1, 16.15], [0.07, 6.03, 16.77], [1.46, 9.16, 16.66], [1.42, 7.19, 17.4], [0.71, 2.16, 29.07], [2.12, 2.16, 27.05], [0.71, 2.16, 25.04], [2.12, 2.16, 23.02], [0.71, 2.16, 21.0], [2.12, 2.16, 18.98], [0.71, 6.25, 29.07], [2.12, 6.25, 27.05], [0.71, 6.25, 25.04], [2.12, 6.25, 23.02], [0.71, 6.25, 21.0], [2.12, 6.25, 18.98], [2.12, 4.21, 29.07], [0.71, 4.21, 27.05], [2.12, 4.21, 25.04], [0.71, 4.21, 23.02], [2.12, 4.21, 21.0], [0.71, 4.21, 18.98], [0.71, 10.34, 29.07], [2.12, 10.34, 27.05], [0.71, 10.34, 25.04], [2.12, 10.34, 23.02], [0.71, 10.34, 21.0], [2.12, 10.34, 18.98], [2.12, 8.3, 29.07], [0.71, 8.3, 27.05], [2.12, 8.3, 25.04], [0.71, 8.3, 23.02], [2.12, 8.3, 21.0], [0.71, 8.3, 18.98], [2.12, 0.12, 29.07], [0.71, 0.12, 27.05], [2.12, 0.12, 25.04], [0.71, 0.12, 23.02], [2.12, 0.12, 21.0], [0.71, 0.12, 18.98]], "relaxed_positions_A": [[1.41, 2.37, 6.77], [0.0, 3.41, 7.31], [1.41, 0.48, 7.34], [1.41, 4.63, 7.75], [0.0, 3.05, 9.11], [1.41, 4.19, 9.61], [0.0, 1.12, 9.64], [0.0, 5.32, 10.15], [1.41, 3.7, 11.45], [0.0, 4.84, 11.98], [1.41, 1.77, 11.98], [1.41, 5.98, 12.5], [0.02, 4.35, 13.8], [1.44, 5.49, 14.33], [2.81, 2.41, 14.31], [2.78, 0.5, 14.87], [1.48, 4.98, 16.15], [2.72, 12.2, 16.75], [1.38, 3.03, 16.64], [1.32, 1.09, 17.33], [1.41, 8.5, 6.77], [0.0, 9.54, 7.31], [1.41, 6.62, 7.34], [1.41, 10.77, 7.75], [0.0, 9.18, 9.11], [1.41, 10.32, 9.61], [0.0, 7.25, 9.64], [0.0, 11.46, 10.15], [1.41, 9.83, 11.45], [0.0, 10.97, 11.98], [1.41, 7.91, 11.98], [1.4, 12.12, 12.5], [2.79, 10.48, 13.8], [1.37, 11.63, 14.33], [0.01, 8.54, 14.31], [0.04, 6.63, 14.87], [1.33, 11.11, 16.15], [0.1, 6.07, 16.75], [1.44, 9.17, 16.64], [1.5, 7.22, 17.33], [0.71, 2.17, 29.08], [2.12, 2.17, 27.06], [0.71, 2.17, 25.04], [2.12, 2.17, 23.01], [0.72, 2.17, 20.99], [2.13, 2.17, 18.96], [0.71, 6.25, 29.08], [2.12, 6.25, 27.06], [0.71, 6.25, 25.04], [2.1, 6.25, 23.02], [0.66, 6.25, 21.01], [1.98, 6.22, 19.02], [2.12, 4.21, 29.08], [0.71, 4.21, 27.06], [2.12, 4.21, 25.04], [0.7, 4.21, 23.0], [2.08, 4.21, 20.96], [0.62, 4.21, 18.87], [0.71, 10.34, 29.08], [2.12, 10.34, 27.06], [0.71, 10.34, 25.04], [2.13, 10.34, 23.0], [0.75, 10.34, 20.96], [2.21, 10.35, 18.87], [2.12, 8.3, 29.08], [0.71, 8.3, 27.06], [2.12, 8.3, 25.04], [0.71, 8.3, 23.01], [2.11, 8.3, 20.99], [0.7, 8.31, 18.97], [2.12, 0.12, 29.08], [0.71, 0.12, 27.06], [2.12, 0.12, 25.04], [0.72, 0.12, 23.02], [2.17, 0.12, 21.01], [0.85, 0.09, 19.02]], "largest_force_eV_per_A": 0.025}, "run_times": ["structure search with the learned potential PET-MAD and D3 (76 atoms): 117 s on 16 vCPUs (AMD EPYC).", "r²SCAN+rVV10 relaxation of a slab in our DFT code, 3 runs (36 to 76 atoms): 47 to 1,524 s each on 16 vCPUs (AMD EPYC, Intel Xeon).", "r²SCAN+rVV10 single point of a slab in our DFT code (76 atoms): 9,839 s on 16 vCPUs (Intel Xeon).", "r²SCAN+rVV10 single point of a slab in our DFT code, 2 runs (36 to 40 atoms): 44 to 57 s each on 16 vCPUs (AMD EPYC)."]}